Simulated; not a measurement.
{"formula": "GaAl7N8", "space_group": "Cm", "property": "a dopant's or impurity's charge states, levels and formation energy", "of": {"defect": "Cr on Ga's site"}, "series": ["Guests on Ga's site in GaAl7N8 (Cm)", "Cr on Ga's site in different crystals"], "results": {"r²SCAN": {"method": {"name": "r²SCAN supercell at one k-point, searched from several starting structures in PBEsol, corrected for its size, and set against HSE06's band edges, with the energies of the states that are stable or nearly so from a larger supercell of 128 atoms", "program": "VASP 6.6.1 for the supercells and the alignment of the band edges, and our DFT code for the host's permittivities, gap in HSE06 and competing phases, with our own scripts for the search, the relaxations and the size correction", "known_error": "As it's run here, against 45 measured levels of 3d metals on a site (19 in Si or Ge), this method was 0.21 eV off on average, or 17% of the gap (101% at worst), and mostly too high, where guessing mid-gap is 24% off. Any that it didn't find in the gap (8) count as at its edge. That missed our pass mark, since it often mistook the change from one guest to another. As it's run here, 30 levels of 3d metals were 0.19 eV from measured ones on average, or 22% of their mean depth, and mostly too high. Any that it didn't find in the gap (1) count as at its edge. The tests of the method as it's run here weren't blind: the calculation, and our rules for which values count, were refined after results on those cases had been seen, though nothing was fitted to them. With earlier builds and no larger supercell, a blind test passed our mark on 28 levels of Ti to Cu, nearly all in tetrahedral semiconductors, whose depths were 0.18 eV from measured ones on average (21% of the mean depth), though both in gaps of over 3.5 eV were 0.8 eV too high. Formation energies were checked only for 8 interstitial 3d metals in Si, and were 0.43 eV (16%) from measured ones on average, and mostly too low.", "formation_energies": "They are VASP's, all lowered by 0.01 eV, which is our DFT code's difference from it on single points at a charge of +1, each with its own elements. That is because VASP's PAW files here are lighter."}, "values": {"host_band_gap_in_HSE06_eV": 5.23, "stable_charges": [3, 2, 1, 0, -1, -2], "transition_levels": [{"charges": "+3/+2", "above_valence_band_eV": 0.11, "below_conduction_band_eV": 5.12}, {"charges": "+2/+1", "above_valence_band_eV": 0.55, "below_conduction_band_eV": 4.68}, {"charges": "+1/0", "above_valence_band_eV": 2.83, "below_conduction_band_eV": 2.4}, {"charges": "0/-1", "above_valence_band_eV": 3.86, "below_conduction_band_eV": 1.37}, {"charges": "-1/-2", "above_valence_band_eV": 5.05, "below_conduction_band_eV": 0.18}], "formation_energy_with_fermi_level_at_valence_band_top_eV": {"+3": -1.72, "+2": -1.6, "+1": -1.05, "0": 1.77, "-1": 5.63, "-2": 10.68}, "formation_energy_with_fermi_level_in_mid_gap_eV": 1.56, "growth_for_these_energies": {"favours_the_defect": "most", "chemical_potentials_from_elements_at_0_K_eV": {"Cr": -0.46, "Ga": -0.01}, "in_equilibrium_with": ["solid GaN from the Materials Project", "solid CrN from the Materials Project"]}, "unpaired_electrons": {"+3": 0, "+2": 1, "+1": 2, "0": 3, "-1": 4, "-2": 5}, "capture_of_a_carrier": {"charge_before": 0, "captures": "hole", "zero_phonon_line_eV": 2.83, "relaxation_energy_eV": 0.76, "mean_phonon_energy_meV": 82, "huang_rhys_factor": 9.2, "classical_barrier_to_nonradiative_capture_eV": 1.42, "emission_peak_if_radiative_eV": 2.07, "emission_width_at_300_K_eV": 0.61}}, "bader_charges": {"method": "Bader's partition of r²SCAN's density in our DFT code, on VASP's structures and spins, in units of e. They are usually much smaller than formal charges.", "by_the_cell's_charge": {"+3": {"guest": 1.91, "atom_that_it_replaces": 1.65, "nearest_neighbours": [{"element": "N", "count": 4, "mean_charge": -1.83, "in_the_perfect_crystal": -2.29}]}, "+2": {"guest": 1.84, "atom_that_it_replaces": 1.65, "nearest_neighbours": [{"element": "N", "count": 4, "mean_charge": -1.98, "in_the_perfect_crystal": -2.29}]}, "+1": {"guest": 1.75, "atom_that_it_replaces": 1.65, "nearest_neighbours": [{"element": "N", "count": 4, "mean_charge": -2.13, "in_the_perfect_crystal": -2.29}]}, "0": {"guest": 1.59, "atom_that_it_replaces": 1.65, "nearest_neighbours": [{"element": "N", "count": 4, "mean_charge": -2.27, "in_the_perfect_crystal": -2.29}]}, "−1": {"guest": 1.28, "atom_that_it_replaces": 1.65, "nearest_neighbours": [{"element": "N", "count": 4, "mean_charge": -2.38, "in_the_perfect_crystal": -2.29}]}, "−2": {"guest": 0.86, "atom_that_it_replaces": 1.65, "nearest_neighbours": [{"element": "N", "count": 4, "mean_charge": -2.45, "in_the_perfect_crystal": -2.29}]}}}, "second_code": {"method": "Our DFT code repeated the stable states in r²SCAN as single points on VASP's structures and spins, with its own PAW files and its own energies of the elements. It then searched each for a lower electronic state, with the spin free and the atoms held. The structures, the band edges, any change in a larger supercell and any hydrogen-like estimate are taken from the first calculation, so those aren't checked.", "levels_above_valence_band": {"(+3/+2)": {"VASP_eV": 0.11, "dft_eV": 0.14, "difference_as_percent_of_the_gap": 0.4}, "(+2/+1)": {"VASP_eV": 0.55, "dft_eV": 0.56, "difference_as_percent_of_the_gap": 0.2}, "(+1/0)": {"VASP_eV": 2.83, "dft_eV": 2.83, "difference_as_percent_of_the_gap": 0.1}, "(0/−1)": {"VASP_eV": 3.86, "dft_eV": 3.86, "difference_as_percent_of_the_gap": 0.1}, "(−1/−2)": {"VASP_eV": 5.05, "dft_eV": 5.06, "difference_as_percent_of_the_gap": 0.2}}, "formation_energy_from_the_elements_in_mid_gap": {"VASP_eV": 1.12, "dft_eV": 1.11, "difference_as_percent": -0.6}, "search_by_charge": {"+3": "It found no state more than 0.05 eV lower.", "+2": "It found no state more than 0.05 eV lower.", "+1": "It found no state more than 0.05 eV lower.", "0": "It found no state more than 0.05 eV lower.", "−1": "It found no state more than 0.05 eV lower.", "−2": "It found no state more than 0.05 eV lower."}}, "g0w0": {"method": "Our DFT code ran G₀W₀ from r²SCAN, without spin–orbit coupling, on the host's own cell, with a k-mesh of 3×3×3, and on the defect's closed shells, with the supercell's 64 sites and one k-point. A closed shell's quasiparticle gives the level with the atoms held, and our own code corrects that for the cell's size, taking its charge as a point. VASP's energy of the relaxation that follows is added where an electron leaves, and subtracted where one arrives. A level that takes several electrons at once is the mean of its steps. These levels weren't converged in the cell's size or checked against measurements, and a d or f level can depend strongly on the functional from which G₀W₀ starts.", "host's_gap_eV": 5.96, "levels": {"(+3/+2)": {"r²SCAN's_level_as_percent_of_HSE06's_gap": 2, "G₀W₀'s_level_above_its_valence_band_eV": 0.27, "as_percent_of_its_gap": 5, "steps": [{"from_charge": 3, "to_charge": 2, "G₀W₀'s_level_with_the_atoms_held_eV": 0.79, "r²SCAN's_relaxation_energy_eV": 0.58, "change_in_a_larger_supercell_eV": 0.06}]}}}}, "HSE06": {"method": {"name": "HSE06 supercell at one k-point, with the atoms relaxed from where r²SCAN left them after a search in PBEsol, and corrected for its size, with r²SCAN's changes of energy in a larger supercell of 128 atoms", "program": "Our DFT code, after the semilocal runs in VASP 6.6.1, with our own scripts for the search, the relaxations and the size correction", "known_error": "As it's run here, against 45 measured levels of 3d metals on a site (19 in Si or Ge), this method was 0.18 eV off on average, or 16% of the gap (101% at worst), where guessing mid-gap is 24% off. Any that it didn't find in the gap (7) count as at its edge. That missed our pass mark, since it often mistook the change from one guest to another. As it's run here, 30 levels of 3d metals were 0.18 eV from measured ones on average, or 21% of their mean depth. Any that it didn't find in the gap (5) count as at its edge. The tests of the method as it's run here weren't blind: the calculation, and our rules for which values count, were refined after results on those cases had been seen, though nothing was fitted to them."}, "values": {"host_band_gap_eV": 5.23, "stable_charges": [2, 1, 0, -1, -2], "transition_levels": [{"charges": "+2/+1", "above_valence_band_eV": 0.05, "below_conduction_band_eV": 5.18}, {"charges": "+1/0", "above_valence_band_eV": 2.45, "below_conduction_band_eV": 2.78}, {"charges": "0/-1", "above_valence_band_eV": 3.53, "below_conduction_band_eV": 1.7}, {"charges": "-1/-2", "above_valence_band_eV": 5.04, "below_conduction_band_eV": 0.19}], "capture_of_a_carrier": {"charge_before": 1, "captures": "electron", "zero_phonon_line_eV": 2.78, "relaxation_energy_eV": 0.89, "mean_phonon_energy_meV": 93, "huang_rhys_factor": 9.6, "classical_barrier_to_nonradiative_capture_eV": 1.01, "emission_peak_if_radiative_eV": 1.9, "emission_width_at_300_K_eV": 0.69}}}, "DD-RSH-CAM": {"method": {"name": "DD-RSH-CAM supercell at one k-point, with the atoms relaxed from where r²SCAN left them after a search in PBEsol, and corrected for its size, with r²SCAN's changes of energy in a larger supercell of 128 atoms", "program": "Our DFT code, after the semilocal runs in VASP 6.6.1, with our own scripts for the search, the relaxations and the size correction", "known_error": "As it's run here, against 42 measured levels of 3d metals on a site (19 in Si or Ge), this method was 0.23 eV off on average, or 19% of the gap (89% at worst), where guessing mid-gap is 24% off. Any that it didn't find in the gap (7) count as at its edge. That missed our pass mark, since it often mistook the change from one guest to another. It gave no value for 3 more. As it's run here, 27 levels of 3d metals were 0.44 eV from measured ones on average, or 51% of their mean depth. We count that as a miss. Any that it didn't find in the gap (7) count as at its edge. It gave no value for 3 more, which may be the harder ones. The tests of the method as it's run here weren't blind: the calculation, and our rules for which values count, were refined after results on those cases had been seen, though nothing was fitted to them."}, "values": {"host_band_gap_eV": 5.99, "stable_charges": [1, 0, -1, -2], "transition_levels": [{"charges": "+1/0", "above_valence_band_eV": 2.45, "below_conduction_band_eV": 3.54}, {"charges": "0/-1", "above_valence_band_eV": 3.93, "below_conduction_band_eV": 2.05}, {"charges": "-1/-2", "above_valence_band_eV": 5.95, "below_conduction_band_eV": 0.04}], "capture_of_a_carrier": {"charge_before": 1, "captures": "electron", "zero_phonon_line_eV": 3.54, "relaxation_energy_eV": 1.01, "mean_phonon_energy_meV": 95, "huang_rhys_factor": 10.6, "classical_barrier_to_nonradiative_capture_eV": 1.57, "emission_peak_if_radiative_eV": 2.52, "emission_width_at_300_K_eV": 0.75}}}}, "agreement": "The functionals r²SCAN, HSE06 and DD-RSH-CAM agree that this defect can turn positive (a donor level) or negative (an acceptor level), but not on its charges: in r²SCAN it is stable at a charge of +3, +2, +1, 0, −1 and −2; in HSE06 at +2, +1, 0, −1 and −2; in DD-RSH-CAM at +1, 0, −1 and −2. A level counts here however deep it is, and needn't dope the crystal. Of the levels that can be compared, (+1/0) differs most: r²SCAN, HSE06 and DD-RSH-CAM put it 54%, 47% and 41% of the way up their gaps, and differ by 13% of the gap. These results aren't independent: the hybrids start from r²SCAN's structures and spins, or from each other's, and try no other charge, and r²SCAN takes HSE06's band edges.", "formation_energy_from_the_elements_in_mid_gap": {"about": "The guest comes from its element at 0 K, and any atom that it replaces returns to its own, so no compound limits their chemical potentials. The Fermi level is in the middle of HSE06's gap, and each method has its own lowest charge there. The elements have r²SCAN's structures and magnetic orders in each method, but for weak moments and moves worth under 0.05 eV, and any change that r²SCAN found in a larger supercell is added in each. Unless it's noted otherwise, the r²SCAN and rev-vdW-DF2 values are VASP's, shifted by our DFT code's difference from it on single points in r²SCAN. The HSE06 value comes from the same code and supercells as its levels, with no dispersion forces. The rev-vdW-DF2 value comes from single points in VASP on r²SCAN's structures and spins, at each charge within 0.5 eV of the lowest in r²SCAN. HSE06's and rev-vdW-DF2's formation energies haven't been checked against measurements. The charge in mid-gap is +1 in r²SCAN, 0 in HSE06, +1 in rev-vdW-DF2. HSE06's value rests on elemental Cr, and a hybrid is poorly suited to a magnetic metal.", "r²SCAN": {"program": "VASP, shifted towards our DFT code", "charge": 1, "energy_eV": 1.11}, "HSE06": {"program": "our DFT code", "charge": 0, "energy_eV": 1.2, "by_charge_with_fermi_level_at_valence_band_top_eV": {"+2": -1.29, "+1": -1.24, "0": 1.2, "−1": 4.73, "−2": 9.77}}, "rev-vdW-DF2": {"program": "VASP, shifted towards our DFT code", "charge": 1, "energy_eV": 1.26}, "agreement": {"on_the_sign": "they agree", "spread_eV": 0.15, "spread_as_percent_of_the_mean_size": 13}}, "explaining_quantities": {"about": "These are for the first supercell, and the charges that came out stable, except those whose energy is only an estimate. Each functional relaxes from the last one's structure, and stops once it's predicted to gain under 8 meV more (16 in r²SCAN, after its first step), so distances may be a few hundredths of an Å off its own minimum, or still the last one's. One k-point can split bonds that should be equal, by as much as 6% for a soft centre in a narrow gap, and so a splitting of that size doesn't show a real distortion. A guest's move off its site may be false too. Orbitals are Kohn–Sham ones at the supercell's one k-point, which misses the band edges, and count from that functional's own valence-band top with no correction for the cell's charge, so they aren't transition levels. The nearest atoms needn't all be bonded.", "host_band_edges_on_r²SCAN's_structure_with_the_mean_potentials_aligned": {"r²SCAN": {"valence_band_top_eV": 0.0, "conduction_band_bottom_eV": 4.48}, "HSE06": {"valence_band_top_eV": -0.63, "conduction_band_bottom_eV": 4.59}}, "host_static_permittivity_in_r²SCAN_principal_values": [8.0, 8.0, 9.3], "r²SCAN": {"moments_and_shares": "within VASP's atomic spheres", "nearest_atoms_of_the_replaced_atom_Å": {"N": [1.94, 1.94, 1.94, 1.95]}, "by_charge": {"+3": {"nearest_atoms_Å": {"N": [1.76, 1.76, 1.76, 1.77]}, "guest_off_its_site_Å": 0.02, "largest_move_of_a_host_atom_Å": 0.21, "the_cell's_moment_μB": 0, "highest_filled_orbital": {"eV": -0.37, "percent_on_the_guest": 1}, "lowest_empty_orbital": {"eV": 0.85, "percent_on_the_guest": 73}}, "+2": {"nearest_atoms_Å": {"N": [1.81, 1.81, 1.82, 1.83]}, "guest_off_its_site_Å": 0.03, "largest_move_of_a_host_atom_Å": 0.16, "the_cell's_moment_μB": 1, "moment_on_the_guest_μB": 1.04, "highest_filled_orbital": {"eV": 0.29, "percent_on_the_guest": 64}, "lowest_empty_orbital": {"eV": 0.77, "percent_on_the_guest": 71}}, "+1": {"nearest_atoms_Å": {"N": [1.87, 1.87, 1.88, 1.9]}, "guest_off_its_site_Å": 0.03, "largest_move_of_a_host_atom_Å": 0.09, "the_cell's_moment_μB": 2, "moment_on_the_guest_μB": 1.84, "highest_filled_orbital": {"eV": 0.48, "percent_on_the_guest": 66}, "lowest_empty_orbital": {"eV": 2.67, "percent_on_the_guest": 72}}, "0": {"nearest_atoms_Å": {"N": [1.96, 1.96, 1.98, 1.98]}, "guest_off_its_site_Å": 0.07, "largest_move_of_a_host_atom_Å": 0.08, "the_cell's_moment_μB": 3, "moment_on_the_guest_μB": 2.51, "highest_filled_orbital": {"eV": 2.18, "percent_on_the_guest": 71}, "lowest_empty_orbital": {"eV": 3.14, "percent_on_the_guest": 76}}, "-1": {"nearest_atoms_Å": {"N": [2.02, 2.05, 2.06, 2.09]}, "guest_off_its_site_Å": 0.04, "largest_move_of_a_host_atom_Å": 0.13, "the_cell's_moment_μB": 4, "moment_on_the_guest_μB": 3.1, "highest_filled_orbital": {"eV": 2.99, "percent_on_the_guest": 78}, "lowest_empty_orbital": {"eV": 3.8, "percent_on_the_guest": 81}}, "-2": {"nearest_atoms_Å": {"N": [2.09, 2.13, 2.15, 2.15]}, "guest_off_its_site_Å": 0.13, "largest_move_of_a_host_atom_Å": 0.26, "the_cell's_moment_μB": 5, "moment_on_the_guest_μB": 3.49, "highest_filled_orbital": {"eV": 3.68, "percent_on_the_guest": 82}, "lowest_empty_orbital": {"eV": 5.58, "percent_on_the_guest": 2}}}}, "HSE06": {"moments_and_shares": "Hirshfeld's and Voronoi's, in our DFT code", "nearest_atoms_of_the_replaced_atom_Å": {"N": [1.93, 1.93, 1.94, 1.95]}, "by_charge": {"+2": {"nearest_atoms_Å": {"N": [1.79, 1.79, 1.8, 1.8]}, "guest_off_its_site_Å": 0.03, "largest_move_of_a_host_atom_Å": 0.17, "the_cell's_moment_μB": 1, "moment_on_the_guest_μB": 1.02, "highest_filled_orbital": {"eV": -0.2, "percent_on_the_guest": 18}, "lowest_empty_orbital": {"eV": 1.92, "percent_on_the_guest": 62}}, "+1": {"nearest_atoms_Å": {"N": [1.86, 1.86, 1.86, 1.88]}, "guest_off_its_site_Å": 0.04, "largest_move_of_a_host_atom_Å": 0.1, "the_cell's_moment_μB": 2, "moment_on_the_guest_μB": 1.89, "highest_filled_orbital": {"eV": -0.05, "percent_on_the_guest": 32}, "lowest_empty_orbital": {"eV": 3.74, "percent_on_the_guest": 54}}, "0": {"nearest_atoms_Å": {"N": [1.95, 1.95, 1.97, 1.98]}, "guest_off_its_site_Å": 0.06, "largest_move_of_a_host_atom_Å": 0.08, "the_cell's_moment_μB": 3, "moment_on_the_guest_μB": 2.66, "highest_filled_orbital": {"eV": 1.66, "percent_on_the_guest": 49}, "lowest_empty_orbital": {"eV": 4.2, "percent_on_the_guest": 60}}, "-1": {"nearest_atoms_Å": {"N": [2.02, 2.06, 2.06, 2.08]}, "guest_off_its_site_Å": 0.02, "largest_move_of_a_host_atom_Å": 0.14, "the_cell's_moment_μB": 4, "moment_on_the_guest_μB": 3.4, "highest_filled_orbital": {"eV": 2.55, "percent_on_the_guest": 59}, "lowest_empty_orbital": {"eV": 5.12, "percent_on_the_guest": 62}}, "-2": {"nearest_atoms_Å": {"N": [2.11, 2.13, 2.15, 2.15]}, "guest_off_its_site_Å": 0.11, "largest_move_of_a_host_atom_Å": 0.26, "the_cell's_moment_μB": 5, "moment_on_the_guest_μB": 3.97, "highest_filled_orbital": {"eV": 3.53, "percent_on_the_guest": 66}, "lowest_empty_orbital": {"eV": 6.33, "percent_on_the_guest": 2}}}}, "DD-RSH-CAM": {"moments_and_shares": "Hirshfeld's and Voronoi's, in our DFT code", "nearest_atoms_of_the_replaced_atom_Å": {"N": [1.93, 1.93, 1.94, 1.95]}, "by_charge": {"+1": {"nearest_atoms_Å": {"N": [1.85, 1.85, 1.86, 1.88]}, "guest_off_its_site_Å": 0.03, "largest_move_of_a_host_atom_Å": 0.1, "the_cell's_moment_μB": 2, "moment_on_the_guest_μB": 2.0, "highest_filled_orbital": {"eV": -0.25, "percent_on_the_guest": 1}, "lowest_empty_orbital": {"eV": 4.81, "percent_on_the_guest": 53}}, "0": {"nearest_atoms_Å": {"N": [1.95, 1.95, 1.97, 1.99]}, "guest_off_its_site_Å": 0.06, "largest_move_of_a_host_atom_Å": 0.09, "the_cell's_moment_μB": 3, "moment_on_the_guest_μB": 2.74, "highest_filled_orbital": {"eV": 0.89, "percent_on_the_guest": 32}, "lowest_empty_orbital": {"eV": 5.53, "percent_on_the_guest": 59}}, "-1": {"nearest_atoms_Å": {"N": [2.04, 2.08, 2.08, 2.09]}, "guest_off_its_site_Å": 0.01, "largest_move_of_a_host_atom_Å": 0.15, "the_cell's_moment_μB": 4, "moment_on_the_guest_μB": 3.51, "highest_filled_orbital": {"eV": 2.01, "percent_on_the_guest": 51}, "lowest_empty_orbital": {"eV": 6.75, "percent_on_the_guest": 53}}, "-2": {"nearest_atoms_Å": {"N": [2.15, 2.15, 2.16, 2.16]}, "guest_off_its_site_Å": 0.08, "largest_move_of_a_host_atom_Å": 0.27, "the_cell's_moment_μB": 5, "moment_on_the_guest_μB": 4.12, "highest_filled_orbital": {"eV": 3.46, "percent_on_the_guest": 64}, "lowest_empty_orbital": {"eV": 7.18, "percent_on_the_guest": 2}}}}}, "structure": {"host": {"relaxed_in": "r²SCAN", "relaxed_by": "our DFT code", "cell": {"a": 10.019, "b": 6.231, "c": 7.364, "beta": 132.87}, "sites": [["Ga", "2a", 0, 0, 0], ["Al", "2a", 0.0854, 0, 0.6667], ["Al", "2a", 0.5012, 0, 0.0005], ["Al", "2a", 0.5827, 0, 0.666], ["Al", "4b", 0.2511, 0.2502, 0.5008], ["Al", "4b", 0.3348, 0.2494, 0.1681], ["N", "2a", 0.3109, 0, 0.0007], ["N", "2a", 0.3929, 0, 0.6667], ["N", "2a", 0.8052, 0, 1], ["N", "2a", 0.8928, 0, 0.6602], ["N", "4b", 0.0613, 0.2506, 0.5008], ["N", "4b", 0.1471, 0.2548, 0.1709]], "starting_structure": "an ordered model of a disordered alloy, made by putting other elements into a structure from the Materials Project or the Crystallography Open Database and relaxing it with the learned potential PET-OMat"}, "defect_in_r²SCAN": {"supercell_vectors_Å": [[-5.009, -6.231, -5.396], [5.009, -6.231, 5.396], [-5.01, -6.231, 5.398]], "the_16_nearest_atoms_from_the_guest_by_charge_Å": {"+3": [["N", -1.76, 0.0, 0.0], ["N", 0.56, 0.0, -1.67], ["N", 0.55, 1.45, 0.84], ["N", 0.55, -1.45, 0.84], ["N", 3.12, 0.0, 0.0], ["Al", 2.58, 1.54, 0.9], ["Al", -2.51, -1.63, 0.94], ["Al", 2.58, -1.54, 0.9], ["Al", -2.51, 1.63, 0.94], ["Al", -2.52, 0.0, -1.88], ["Al", 2.59, 0.0, -1.79], ["Al", -0.03, 1.62, -2.71], ["Al", -0.03, -1.62, -2.71], ["Al", -0.03, 1.54, 2.77], ["Al", -0.03, -1.54, 2.77], ["Al", -0.03, 3.17, -0.04]], "+2": [["N", 0.53, 1.5, 0.85], ["N", 0.55, -1.51, 0.84], ["N", 0.58, -0.01, -1.73], ["N", -1.83, 0.0, 0.0], ["Al", 2.53, 1.54, 0.9], ["N", 3.1, 0.0, 0.0], ["Al", 2.54, -1.55, 0.9], ["Al", -2.51, -1.6, 0.93], ["Al", -2.51, 1.6, 0.93], ["Al", 2.55, 0.0, -1.8], ["Al", -2.52, 0.0, -1.85], ["Al", -0.03, 1.59, -2.71], ["Al", -0.03, -1.55, 2.73], ["Al", -0.04, 1.54, 2.74], ["Al", -0.04, -1.6, -2.71], ["Al", -0.04, 3.15, -0.04]], "+1": [["N", 0.57, -1.55, 0.9], ["N", 0.56, 1.55, 0.9], ["N", 0.58, 0.0, -1.79], ["N", -1.9, 0.0, 0.0], ["N", 3.08, 0.0, 0.0], ["Al", 2.5, 1.56, 0.9], ["Al", 2.51, -1.55, 0.9], ["Al", 2.52, 0.0, -1.8], ["Al", -2.52, -1.58, 0.92], ["Al", -2.52, 1.58, 0.92], ["Al", -2.53, 0.0, -1.82], ["Al", -0.04, -1.58, -2.7], ["Al", -0.04, 1.58, -2.7], ["Al", -0.04, -3.13, -0.02], ["Al", -0.04, -1.55, 2.73], ["Al", -0.04, 1.55, 2.73]], "0": [["N", 0.55, 1.6, 0.98], ["N", 0.55, -1.6, 0.98], ["N", 0.57, 0.0, -1.89], ["N", -1.98, 0.0, 0.02], ["N", 3.03, 0.0, 0.02], ["Al", 2.45, 1.56, 0.94], ["Al", 2.45, -1.56, 0.94], ["Al", 2.47, 0.0, -1.8], ["Al", -2.55, 0.0, -1.78], ["Al", -0.06, 1.56, -2.7], ["Al", -0.06, -1.57, -2.7], ["Al", -0.05, 3.12, 0.03], ["Al", -0.05, -3.12, 0.03], ["Al", -2.55, 1.56, 0.94], ["Al", -2.55, -1.56, 0.94], ["Al", -0.06, 1.56, 2.75]], "-1": [["N", -2.02, -0.02, 0.02], ["N", 0.67, -0.04, -1.94], ["N", 0.65, 1.66, 1.02], ["N", 0.65, -1.71, 1.01], ["Al", 0.01, 1.52, -2.67], ["Al", -2.49, 1.53, 0.93], ["Al", -2.51, -0.03, -1.77], ["Al", 0.01, 3.08, 0.03], ["Al", 2.5, 1.54, 0.95], ["N", 3.09, -0.03, 0.03], ["Al", -2.49, -1.58, 0.93], ["Al", 2.52, -0.03, -1.79], ["Al", 0.01, -1.58, -2.67], ["Al", 2.5, -1.6, 0.94], ["Al", 0.01, -3.13, 0.04], ["Al", 0.01, 1.54, 2.74]], "-2": [["N", -2.09, 0.0, 0.03], ["N", 0.85, 0.0, -1.96], ["N", 0.81, 1.7, 1.03], ["N", 0.81, -1.7, 1.03], ["Al", -2.4, 0.0, -1.77], ["Al", -2.39, 1.56, 0.94], ["Al", -2.39, -1.56, 0.94], ["Al", 0.13, 1.53, -2.63], ["Al", 0.13, -1.54, -2.63], ["Al", 0.13, 3.07, 0.04], ["Al", 0.13, -3.07, 0.04], ["Al", 0.14, 1.55, 2.72], ["Al", 0.14, -1.55, 2.71], ["Al", 2.66, 0.0, -1.77], ["Al", 2.63, 1.55, 0.94], ["Al", 2.63, -1.55, 0.94]]}}}, "notes": {"on all the methods": ["Charges from +3 to −3 were calculated, in a supercell of 64 atoms whose images lie 9.6 Å apart. There, at one mean-value k-point, away from Γ, VASP relaxed 71 defect structures with PBEsol, and then, with r²SCAN, the best at each charge that the defect held. A relaxation stops, often at its first step in the second functional, once it is predicted to gain under 4 meV more in the first or 8 meV in the second (16 after its first step), and that gain is counted. One that runs out of steps may have up to 50 meV left. The size correction (after Kumagai and Oba) uses a static permittivity of 8.0 to 9.3 by axis. Of the structures in PBEsol, 24 began from random distortions, at charges of +3, +2, +1, 0, −1 and −2. Where PBEsol left other forms near the best there, the lowest few were relaxed in r²SCAN too. Last, two in PBEsol began from the best structure of a nearby charge. That stage found no clearly lower state that is counted.", "Only the nearest neighbours are listed, so longer bonds may be left out.", "Every value leaves out spin–orbit coupling, which in r²SCAN hardly changes the host's gap.", "The host was relaxed with its symmetry kept. On a coarser k-mesh that both codes took, VASP's gap with the supercell's PAW files differs from our DFT code's in HSE06 by −0.008 eV (−0.2%), and in DD-RSH-CAM by −0.045 eV (−0.7%). The conduction-band bottom is set by our DFT code's gap, so depths below it from VASP's cells would change by as much against VASP's own.", "DD-RSH-CAM's share of exact exchange comes from the electronic permittivity in r²SCAN, and wasn't made self-consistent. Fitted to the screening in the random-phase approximation on r²SCAN's bands, its inverse range is 1.44 Å⁻¹.", "The search can still miss a lower structure. In 91 settled defects of a random sample, twelve further random starting structures at each charge that they held lowered the least energy at some Fermi level by over 0.1 eV in 11, in r²SCAN's first supercell. The median of those falls was 0.4 eV (17% of the gap), and the largest 1.9 eV. Counting unstable charges too, 27 of 424 states fell by over 0.1 eV. This record's values include no such further random structures.", "To scale any error here, 0.1 eV is 1.9% of this crystal's gap in HSE06. The tests and other runs of ours that the methods' notes cite mostly used earlier builds of the programs."], "on r²SCAN": ["Aligned by the mean electrostatic potential, HSE06's valence-band top lies 0.63 eV below r²SCAN's, and its conduction-band bottom 0.11 eV above r²SCAN's, whose gap is 4.48 eV with the supercell's settings. Unless it is said below, a deep level stays put while those edges move, so its depth changes by that edge's shift.", "With r²SCAN, VASP also relaxed the states that are stable or nearly so in a larger supercell, of 128 atoms whose images lie 11.8 Å apart, and corrected them likewise. That changed their energies by 0.00 eV at +3, +0.06 eV at +2, +0.04 eV at +1, +0.06 eV at 0, +0.02 eV at −1 and +0.03 eV at −2. The results include those changes, while the structures and the relaxation that follows a capture are the first cell's. Any other charge takes the change of the nearest one that was repeated. Counting from the valence-band top, the first cell alone gave (+3/+2) at 0.05 eV; (+2/+1) at 0.57 eV; (+1/0) at 2.81 eV; (0/−1) at 3.90 eV; (−1/−2) at 5.04 eV.", "At a charge of +3, it has 4 N at 1.76 Å, where Ga had 4 N at 1.94 Å. At a charge of +2, with one unpaired electron and 86% of the atoms' spin on one Cr, it has 4 N at 1.82 Å, where Ga had 4 N at 1.94 Å. At a charge of +1, with two unpaired electrons and 93% of the atoms' spin on one Cr, it has 4 N at 1.87 to 1.90 Å, where Ga had 4 N at 1.94 Å. At a charge of 0, with three unpaired electrons and 97% of the atoms' spin on one Cr, it has 4 N at 1.97 Å, where Ga had 4 N at 1.94 Å. At a charge of −1, with four unpaired electrons and 96% of the atoms' spin on one Cr, it has 4 N at 2.02 to 2.09 Å, where Ga had 4 N at 1.94 Å.", "These energies put the crystal 2 meV per atom above its competing phases of other formulas, which is within the functional's error, so it is taken as level with them, which narrows the chemical potentials' range or fixes them.", "At a charge of 0 the defect can capture a hole from the valence-band top, which frees 2.83 eV. The atoms then move, by 0.9 amu^½ Å in mass-weighted distance, and give 0.76 eV to phonons, so the emission peaks at 2.07 eV. Of that relaxation, 0.23 eV is the correction for the cell's size, mostly for the ions' polarisation beyond it. The motion and its forces are only those within the cell. By the forces that set off that motion, the phonons' mean energy is 82 meV, and so the Huang–Rhys factor is 9.2. That makes the band 0.59 eV wide at half its height in the cold, and 0.61 eV at 300 K. The two states' parabolas cross 1.4 eV up, which is the classical barrier to capture without light. Any error in HSE06's gap passes into these energies. Stiff modes rule the phonons' mean energy, so the Huang–Rhys factor is a lower bound. This isn't the light of a transition within Cr's own d or f shells, which wasn't calculated. In our tests of an earlier version of this method in GaN, emission peaks were 0.15 to 0.9 eV too low, or 4 to 26% of its gap.", "At a charge of +1 at least one starting structure didn't settle, or moved atoms too far out for this cell, and is left out. Where Cr has a partly filled d or f shell, its levels are less sure, since r²SCAN misplaces such a shell. That near the valence-band top, and at so high a charge, (+3/+2) may not lie in the gap at all, given the error of the correction for the cell's size. That near the conduction-band bottom, and at so high a charge, (−1/−2) may not lie in the gap at all, given the error of the correction for the cell's size.", "With the Fermi level at the valence-band top, the formation energy is 17.47 eV at a charge of −3. By these runs that charge is never stable, and in a larger cell the defect may not keep it.", "N₂ is taken as no richer than at 1000 K and 1 bar, and all else is at 0 K. With the Fermi level less than 1.05 eV above the valence-band top its energy is below zero, so it would form until it had pushed the Fermi level back.", "The size correction reaches 2.5 eV in the first supercell, so the energy at a charge of +3 is less sure. The level (+3/+2) lies inside r²SCAN's own valence band, and would leave the gap if it moved with that edge to HSE06's. The level (+2/+1) lies inside r²SCAN's own valence band, and would leave the gap if it moved with that edge to HSE06's. Its structure at a charge of −2 isn't described here, and may differ by bonds that are broken or made. HSE06 often makes so wide a gap too narrow, by a few tenths of an eV or, in the widest, by over 2 eV, so levels may lie further from one edge or both than is given, and one just inside the true gap may be missed. The edges' error also passes into the formation energies of charged states, and of those with a shallow or localised carrier.", "The chemical potentials rest on energies at 0 K in r²SCAN, by our DFT code, of the elements, the host and any competing phases, each relaxed within its symmetry and searched for lower magnetic states in small cells. Those phases were picked from lists of known and predicted crystals by earlier calculations and learned potentials' estimates, so one may have been missed. Unmeasured cells that seem to be only the host with a little of the guest weren't counted.", "The formation energy depends only on the difference between the two chemical potentials, and other pairs may give the same."], "on HSE06": ["Our DFT code then relaxed the perfect cell and seven of the defect's structures in HSE06, on the same lattice. The perfect cell's atoms moved by up to 0.01 Å, which gained 0.01 eV, and the defect's structures were given the same moves beforehand. The valence-band top and the gap of 5.23 eV are HSE06's by our DFT code for the crystal's own cell, whose atoms were relaxed likewise, but on a k-mesh and with its symmetry kept. That hardly changed the gap.", "At each structure's end our DFT code searched for a lower electronic state, with the net spin free. The atoms were held in that search, so it can miss a state that is lower only once they have moved. For the states that count it found none more than 0.03 eV lower.", "With r²SCAN, VASP also relaxed the states that are stable or nearly so in a larger supercell, of 128 atoms whose images lie 11.8 Å apart, and corrected them likewise. That changed their energies by 0.00 eV at +3, +0.06 eV at +2, +0.04 eV at +1, +0.06 eV at 0, +0.02 eV at −1 and +0.03 eV at −2. HSE06 wasn't run in that cell, and its energies at those charges are given the same changes. Any other charge takes the change of the nearest one that was repeated.", "As the Fermi level rises through the gap, the defect's charge goes from +2 to +1, then 0, then −1, then −2. (+2/+1) lies 0.05 eV above the valence-band top and 5.18 eV below the conduction-band bottom. (+1/0) lies 2.45 eV above the valence-band top and 2.78 eV below the conduction-band bottom. (0/−1) lies 3.53 eV above the valence-band top and 1.70 eV below the conduction-band bottom. (−1/−2) lies 5.04 eV above the valence-band top and 0.19 eV below the conduction-band bottom.", "Counting from the valence-band top, the study from r²SCAN's energies, in the same gap, has (+3/+2) at 0.11 eV; (+2/+1) at 0.55 eV; (+1/0) at 2.83 eV; (0/−1) at 3.86 eV; (−1/−2) at 5.05 eV.", "At a charge of +2, with one unpaired electron and 90% of the atoms' spin on one Cr, it has 4 N at 1.79 Å, where Ga had 4 N at 1.93 Å. At a charge of +1, with two unpaired electrons and 94% of the atoms' spin on one Cr, it has 4 N at 1.86 to 1.88 Å, where Ga had 4 N at 1.93 Å. At a charge of 0, with three unpaired electrons and 89% of the atoms' spin on one Cr, it has 4 N at 1.95 to 1.98 Å, where Ga had 4 N at 1.93 Å. At a charge of −1, with four unpaired electrons and 85% of the atoms' spin on one Cr, it has 4 N at 2.02 to 2.08 Å, where Ga had 4 N at 1.93 Å. At a charge of −2, with five unpaired electrons and 80% of the atoms' spin on one Cr, it has 4 N at 2.11 to 2.15 Å, where Ga had 4 N at 1.93 Å.", "The defect's own relaxation in HSE06 gained 0.03 eV at +3, 0.02 eV at +2, 0.01 eV at +1, 0.01 eV at 0, 0.01 eV at −1, 0.01 eV at −2 and 0.02 eV at −3.", "At a charge of +1 the defect can capture an electron from the conduction-band bottom, which frees 2.78 eV. The atoms then move, by 1.0 amu^½ Å in mass-weighted distance, and give 0.89 eV to phonons, so the emission peaks at 1.90 eV. Of that relaxation, 0.24 eV is the correction for the cell's size, mostly for the ions' polarisation beyond it. The motion and its forces are only those within the cell. By the forces that set off that motion, the phonons' mean energy is 93 meV, and so the Huang–Rhys factor is 9.6. That makes the band 0.67 eV wide at half its height in the cold, and 0.69 eV at 300 K. The two states' parabolas cross 1.0 eV up, which is the classical barrier to capture without light. Any error in HSE06's gap passes into these energies. Stiff modes rule the phonons' mean energy, so the Huang–Rhys factor is a lower bound. This isn't the light of a transition within Cr's own d or f shells, which wasn't calculated. This hybrid's light, as it's calculated here, wasn't checked against measurement.", "At a charge of +1 at least one starting structure didn't settle, or moved atoms too far out for this cell, and is left out. Where Cr has a partly filled d or f shell, its levels are less sure, since its starting structures and spins come from semilocal functionals, and a hybrid too can misplace such a shell. That near the valence-band top, and at so high a charge, (+2/+1) may not lie in the gap at all, given the error of the correction for the cell's size. That near the conduction-band bottom, and at so high a charge, (−1/−2) may not lie in the gap at all, given the error of the correction for the cell's size.", "HSE06 often makes so wide a gap too narrow, by a few tenths of an eV or, in the widest, by over 2 eV, so levels may lie further from one edge or both than is given, and one just inside the true gap may be missed."], "on DD-RSH-CAM": ["Our DFT code then relaxed the perfect cell and seven of the defect's structures in DD-RSH-CAM, on the same lattice. The perfect cell's atoms moved by up to 0.01 Å, which gained 0.00 eV, and the defect's structures were given the same moves beforehand. The valence-band top and the gap of 5.99 eV are DD-RSH-CAM's by our DFT code for the crystal's own cell, whose atoms were relaxed likewise, but on a k-mesh and with its symmetry kept. That hardly changed the gap. DD-RSH-CAM's share of exact exchange falls from 100% at short range to 23% at long range, which is the inverse of the crystal's electronic permittivity, and is half way between at 0.3 Å.", "At each structure's end our DFT code searched for a lower electronic state, with the net spin free. The atoms were held in that search, so it can miss a state that is lower only once they have moved. For the states that count it found none more than 0.03 eV lower.", "With r²SCAN, VASP also relaxed the states that are stable or nearly so in a larger supercell, of 128 atoms whose images lie 11.8 Å apart, and corrected them likewise. That changed their energies by 0.00 eV at +3, +0.06 eV at +2, +0.04 eV at +1, +0.06 eV at 0, +0.02 eV at −1 and +0.03 eV at −2. DD-RSH-CAM wasn't run in that cell, and its energies at those charges are given the same changes. Any other charge takes the change of the nearest one that was repeated.", "As the Fermi level rises through the gap, the defect's charge goes from +1 to 0, then −1, then −2. (+1/0) lies 2.45 eV above the valence-band top and 3.54 eV below the conduction-band bottom. (0/−1) lies 3.93 eV above the valence-band top and 2.05 eV below the conduction-band bottom. (−1/−2) lies 5.95 eV above the valence-band top and 0.04 eV below the conduction-band bottom.", "Counting from the valence-band top, the study from r²SCAN's energies, in HSE06's gap of 5.2 eV, has (+3/+2) at 0.11 eV; (+2/+1) at 0.55 eV; (+1/0) at 2.83 eV; (0/−1) at 3.86 eV; (−1/−2) at 5.05 eV. That puts (+3/+2) 5.12 eV, (+2/+1) 4.68 eV, (+1/0) 2.40 eV, (0/−1) 1.37 eV and (−1/−2) 0.18 eV below HSE06's conduction-band bottom.", "At a charge of +1, with two unpaired electrons and 93% of the atoms' spin on one Cr, it has 4 N at 1.85 to 1.88 Å, where Ga had 4 N at 1.94 Å. At a charge of 0, with three unpaired electrons and 91% of the atoms' spin on one Cr, it has 4 N at 1.95 to 1.99 Å, where Ga had 4 N at 1.94 Å. At a charge of −1, with four unpaired electrons and 88% of the atoms' spin on one Cr, it has 4 N at 2.04 to 2.09 Å, where Ga had 4 N at 1.94 Å. At a charge of −2, with five unpaired electrons and 82% of the atoms' spin on one Cr, it has 4 N at 2.15 Å, where Ga had 4 N at 1.94 Å.", "The defect's own relaxation in DD-RSH-CAM gained 0.11 eV at +3, 0.04 eV at +2, 0.02 eV at +1, 0.01 eV at 0, 0.03 eV at −1, 0.04 eV at −2 and 0.05 eV at −3.", "At a charge of +1 the defect can capture an electron from the conduction-band bottom, which frees 3.54 eV. The atoms then move, by 1.1 amu^½ Å in mass-weighted distance, and give 1.01 eV to phonons, so the emission peaks at 2.52 eV. Of that relaxation, 0.25 eV is the correction for the cell's size, mostly for the ions' polarisation beyond it. The motion and its forces are only those within the cell. By the forces that set off that motion, the phonons' mean energy is 95 meV, and so the Huang–Rhys factor is 11. That makes the band 0.73 eV wide at half its height in the cold, and 0.75 eV at 300 K. The two states' parabolas cross 1.6 eV up, which is the classical barrier to capture without light. Any error in DD-RSH-CAM's gap passes into these energies. Stiff modes rule the phonons' mean energy, so the Huang–Rhys factor is a lower bound. This isn't the light of a transition within Cr's own d or f shells, which wasn't calculated. This hybrid's light, as it's calculated here, wasn't checked against measurement.", "At a charge of +1 at least one starting structure didn't settle, or moved atoms too far out for this cell, and is left out. Where Cr has a partly filled d or f shell, its levels are less sure, since its starting structures and spins come from semilocal functionals, and a hybrid too can misplace such a shell. That near the conduction-band bottom, and at so high a charge, (−1/−2) may not lie in the gap at all, given the error of the correction for the cell's size."]}, "run_times": ["HSE06 single point, with a search for lower states, in our DFT code, 2 runs (64 atoms): 99 to 567 s each on 8 vCPUs (AMD EPYC, Intel Xeon).", "HSE06 relaxation, with a search for lower states, in our DFT code, 8 runs (64 atoms): 53 to 845 s each on 8 vCPUs (AMD EPYC, Intel Xeon).", "HSE06 band edges of the host in our DFT code (16 atoms): 16 s on 16 vCPUs (AMD EPYC).", "HSE06 relaxation of the host's own cell in our DFT code (16 atoms): 155 s on 8 vCPUs (Intel Xeon).", "HSE06 band edges of the host in our DFT code (16 atoms): 84 s on 8 vCPUs (Intel Xeon).", "DD-RSH-CAM single point, with a search for lower states, in our DFT code, 2 runs (64 atoms): 124 to 500 s each on 8 vCPUs (AMD EPYC).", "DD-RSH-CAM relaxation, with a search for lower states, in our DFT code, 8 runs (64 atoms): 70 to 1,011 s each on 8 vCPUs (AMD EPYC, Intel Xeon).", "DD-RSH-CAM band edges of the host in our DFT code (16 atoms): 28 s on 16 vCPUs (AMD EPYC).", "DD-RSH-CAM relaxation of the host's own cell in our DFT code (16 atoms): 94 s on 8 vCPUs (AMD EPYC).", "DD-RSH-CAM band edges of the host in our DFT code (16 atoms): 79 s on 8 vCPUs (AMD EPYC).", "HSE06 single point of a reference in our DFT code, 2 runs (2 to 4 atoms): 38 to 151 s each on 8 vCPUs (AMD EPYC, Intel Xeon).", "r²SCAN single point, with a search for lower states, in our DFT code, 7 runs (64 atoms): 20 to 129 s each on 8 vCPUs (AMD EPYC, Intel Xeon).", "r²SCAN single point of a reference in our DFT code, 2 runs (2 to 4 atoms): 4 to 21 s each on 8 vCPUs (AMD EPYC, Intel Xeon).", "G₀W₀ of the host in our DFT code (16 atoms): 24 s on 16 vCPUs (AMD EPYC).", "G₀W₀ of a doped supercell in our DFT code (64 atoms): 19 s on 16 vCPUs (AMD EPYC)."]}